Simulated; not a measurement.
{"formula": "CaV2O4", "space_group": "Fddd", "property": "surface energy and band edges", "of": {"face": "(1 1 1)", "terminations": ["half a plane of V, with Ca at 0.63 Å, 2 O at 1.31 Å and 2 O at 1.50 Å beneath it as cut", "half a plane of V, with Ca at 0.63 Å, 2 O at 1.29 Å and O at 1.45 Å beneath it as cut"]}, "method": {"name": "r²SCAN+U (U = 1 eV on V) on a slab", "program": "dft"}, "notes": ["The cut leaves half of one plane on each side, and a face that ends in a whole plane can have very different values.", "The cut breaks 9.0 V–O (2.01 to 2.11 Å) and 6.0 Ca–O (2.19 Å) bonds per nm², for the two new faces together.", "The slab's two sides differ, so its energy and stress are their means, and any pair of numbers is in the order of the terminations.", "In the slab, the orbitals that have a U started from the crystal's own filling. The free atoms were slightly shaken. The outer ions' other fillings weren't searched, and one may lie lower.", "The slab is bare and stoichiometric. A learned potential (PET-OMat) chose its cut and starting positions, from which r²SCAN+U relaxed it.", "The remaining notes are on the crystal's structure and ground state.", "In our tests on oxides, the gap in r²SCAN with a U missed measured ones by 0.5 eV on average, and was about as often too wide as too narrow.", "r²SCAN+U can choose the wrong magnetic order, or give one to a crystal that really has none."], "caution": "Some of these results are doubtful; see the notes after them.", "structure": {"origin_choice": 2, "cell": {"a": 8.215, "b": 8.777, "c": 9.33}, "sites": [["Ca", "8a", 0.125, 0.125, 0.125], ["V", "16d", 0.5, 0.5, 0.5], ["O", "32h", 0.0078, 0.0217, 0.7253]], "relaxed_in": "r²SCAN+U (U = 1 eV on V)", "starting_structure": "a calculated one from the Materials Project", "slab": {"atoms": 84, "thickness_A": 15.1, "surface_cell": {"a": 6.4, "b": 10.42, "gamma": 92.1}}}, "values": {"mean_surface_energy_J_per_m2": null, "ionisation_energy_eV": null, "electron_affinity_eV": null}, "ground_state": {"method": "r²SCAN+U", "program": "dft", "energy_above_hull_meV_per_atom": 77, "magnetic_order": "antiferromagnetic"}, "notes_on_the_results": {"notes": ["The slab, or the cell that it's set against, may not have kept the crystal's state of spins and orbitals. So its figures are unreliable, and none is given as a value.", "The remaining notes are on the crystal's structure and ground state.", "The crystal's relaxation began in space group I4_1/amd with 14 atoms in the primitive cell, and didn't keep that symmetry.", "The crystal lies 77 meV per atom above another structure of this formula, one from the Materials Project in space group P2_1/c."], "on_the_method": {"known_error": "None applies, since it gives no value."}}, "run_times": {"this_property": ["The learned potential PET-OMat, first guess at the structure, which DFT may not use (28 atoms): 12 s on 4 vCPUs (AMD EPYC).", "The learned potential PET-OMat, screening and relaxations of candidate slabs, 4 runs: from 2.1 min (at most 96 atoms, 1 face) to 15 min (at most 200 atoms, 7 faces) on 16 vCPUs, summing to 27 min.", "r²SCAN+U relaxation in a fixed cell, 8 runs (spin-polarised): from 47 s (28 atoms, 54 k-points, 5 steps) to 31 min (140 atoms, 9 k-points, cell with vacuum, 6 steps) on 16 vCPUs, summing to 74 min.", "r²SCAN+U single point, 5 runs (28 atoms, spin-polarised): from 21 s (54 k-points) to 2.7 min (128 k-points) on 4 vCPUs, summing to 6.7 min.", "r²SCAN+U single point, 9 runs (spin-polarised): from 46 s (28 atoms, 105 k-points) to 57 min (140 atoms, 9 k-points, cell with vacuum) on 16 vCPUs, summing to 1.8 h.", "r²SCAN+U single point (112 atoms, 54 k-points, spin-polarised, cell with vacuum): 35 min on 32 vCPUs (Intel Xeon).", "r²SCAN+U single point with band energies (140 atoms, 16 k-points, bands at 20 k-points, spin-polarised, cell with vacuum): 34 min on 16 vCPUs (Intel Xeon).", "r²SCAN+U single point with band energies (28 atoms, 32 k-points, bands at 1 k-point, spin-polarised): 43 s on 4 vCPUs (Intel Xeon).", "HSE06 single point with band energies (28 atoms, 32 k-points, bands at 3 k-points, spin-polarised): 3.1 min on 16 vCPUs (AMD EPYC).", "HSE06 single point, with its SCF unconverged, 2 runs (84 atoms, 4 k-points, spin-polarised, cell with vacuum): 38 to 39 min each on 32 vCPUs (Intel Xeon).", "Together these used 127 vCPU-hours.", "These runs were for 5 cuts of its faces together."]}}